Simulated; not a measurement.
{"formula": "AgCrSe2", "space_group": "P-3m1", "property": "magnetic ground state among collinear orders", "method": {"name": "r²SCAN", "program": "dft", "known_error": "On insulators without a U in our tests, it told rightly whether a magnet has a net moment or is an antiferromagnet in 124 of 135, missed measured ordered moments by 0.4 μB on average, and gave an order to 9 of 22 that really have none. Its competing phases and elements may have used any of our builds. Put on one zero, their energies agreed within 0.13 meV per atom in nine of ten, but about one magnetic run in fifty ended in another state."}, "notes": ["The moments are spins alone, and a site's is that within a sphere whose radius is about 0.4 of its atom's shortest bond.", "The crystal lies 15 meV per atom above another structure of this formula, a measured one (COD 9012117) in space group R3m."], "caution": "Some of these results are doubtful; see the notes after them.", "values": {"magnetic_order": "ferromagnetic", "kind_of_order_is_decided_in_this_method": true, "net_moment_μB_per_formula_unit": 3.0, "magnetisation_T": 0.44, "site_moments_μB": {"Cr": 2.99, "Se": -0.1}, "list_of_orders": [{"order": "parallel spins", "energy_meV_per_magnetic_atom": 0}, {"order": "spins opposed in none of the Cr–Cr pairs at 3.75 Å, none at 6.49 Å and all at 6.52 Å", "energy_meV_per_magnetic_atom": 2.3}, {"order": "spins opposed in 1/3 of the Cr–Cr pairs at 3.75 Å, 2/3 at 6.49 Å and none at 6.52 Å", "energy_meV_per_magnetic_atom": 22}, {"order": "spins opposed in 2/3 of the Cr–Cr pairs at 3.75 Å, 1/3 at 6.49 Å and none at 6.52 Å", "energy_meV_per_magnetic_atom": 45}]}, "measured": ["Measured on AgCrSe2 (R3m): ordered moment 2.55 μB (for Cr, powder neutron diffraction).", "Measured on AgCrSe2 (layered R3m, ordered Ag): ordered moment 2.58 μB (for Cr, 1.5 K, neutron powder diffraction).", "Measured on AgCrSe2 (hexagonal delafossite-type, polar R3m): saturation moment per atom 0.7 μB (single crystal, in a saturating field, pulsed-field magnetization)."], "structure": {"cell": {"a": 3.749, "c": 6.522}, "sites": [["Ag", "1a", 0, 0, 0], ["Cr", "1b", 0, 0, 0.5], ["Se", "2d", "1/3", "2/3", 0.2879]], "relaxed_in": "r²SCAN", "starting_structure": "a calculated one from the Open Quantum Materials Database"}, "ground_state": {"method": "r²SCAN", "program": "dft", "energy_above_hull_meV_per_atom": 15}, "notes_on_the_results": {"notes": ["By their coarse meshes of k-points, the list's energies can be several meV off.", "This is the lowest state found from eight collinear starts. The list's distances and energies, per Cr, are from rougher runs with fewer k-points, on the structure relaxed from parallel spins. With the full k-points, and relaxed only where that promised a gain, the best other state lies 2.5 meV per Cr higher. The gap depends on the magnetic order: on the k-points of the final runs in r²SCAN, an order with opposed spins at +2.5 meV per Cr has a gap about 0.3 eV wider than the given order's. The list leaves out further states, from +47 up.", "Calculated moments can open a gap as narrow as this crystal's in one that is really a metal, as r²SCAN's do in TaSe₂, though a real gap may also be wider."]}}